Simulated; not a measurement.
{"title": "Li dissolved in TiSi", "series": ["Guests in TiSi, between the sites", "Guests in TiSi, on the Si site", "Guests in TiSi, on the Ti site", "Li in silicides, between the sites", "Li in silicides, on a metal's site", "Li in silicides, on a non-metal's site"], "method": "Plane-wave PAW DFT in our DFT code, in a neutral periodic cell of the ideal crystal, of fixed size, at 0 K, with no zero-point energy or spin–orbit coupling. The learned potential PET-MAD-S 1.6 proposed starting structures, and gives none of the values. r²SCAN relaxed them with quicker settings: a 2×2×2 k-mesh, a smearing of 0.2 eV, coarser grids, larger cores for a host's late metals, and plane waves that fade out around 390 eV. r²SCAN's energies are single points at those structures, on a 6×6×5 mesh (interpolated from a coarser one) with that cutoff at 390 eV and a search for lower electronic and magnetic states, and are extrapolated from a smearing of 0.1 eV to none. PBEsol, RPBE and optB86b-vdW gave single points on the coarse mesh, with spin only where r²SCAN has moments and with those structures stretched to each one's own lattice, and take r²SCAN's correction for the mesh.", "definitions": "A solution energy is that of putting one guest atom in the crystal, and is positive where that costs energy. The guest comes from body-centred cubic Li. A removed host atom goes to a reservoir at either of two limits. Each is where the host meets that pure element (hexagonal close-packed Ti; diamond-cubic Si) or, if that comes first, where the other element's vacancies cost nothing. Each method has its own limits, which are named as in r²SCAN. These are outer bounds, which ignore antisites, the host's other compounds and any that the guest would form. A relaxation volume is by how much the defect would swell the crystal at a fixed shape (which the bulk modulus also assumes), from the cell's pressure. The strain energy is roughly what that swelling would take off the solution energy, and hasn't been taken off. A route's highest saddle includes the making of any vacancy, and so is its activation energy in equilibrium, along its easiest direction. Routes and sites that aren't listed aren't compared, and may be lower.", "known_errors": "These solution energies haven't been checked against measurements. Interstitials' barriers in compounds haven't been checked against measurements. In compounds, activation energies were on average 51% off the measured ones, and 9 of 10 were too high. That misses our mark for the values. In tests, a final mesh 1.6 times as dense moved 9 solution energies by 0.03 eV on average (0.9% of their size, and 0.06 eV at most). Cells of twice the size moved 15 solution energies by 0.05 eV on average (1.4% of their size, and 0.19 eV at most). VASP in our DFT code's place moved 9 solution energies by 0.01 eV on average (0.3% of their size, and 0.03 eV at most).", "host": {"name": "TiSi", "structure": "FeB type", "space_group": "Pnma (62)", "r²SCAN lattice constants, Å": [6.507, 3.631, 4.99], "r²SCAN bulk modulus, GPa": 155, "supercell": "96 sites, at least 11.91 Å from their images", "formation energy, eV per atom": {"r²SCAN": -0.81, "PBEsol": -0.85, "RPBE": -0.74, "optB86b-vdW": -0.77}, "r²SCAN mean Bader charges, e": {"Ti": 1.26, "Si": -1.26}, "r²SCAN chemical potentials, in eV from the pure elements'": {"Ti-rich": {"Ti": 0.0, "Si": -1.61}, "Si-rich": {"Ti": -1.61, "Si": 0.0}}}, "sites": {"on the Ti site": {"solution energy, eV": {"against pure Ti": {"r²SCAN": 2.13, "PBEsol": 2.13, "RPBE": 1.92, "optB86b-vdW": 2.0}, "Ti-rich": {"r²SCAN": 2.13, "PBEsol": 2.13, "RPBE": 1.92, "optB86b-vdW": 2.0}, "Si-rich": {"r²SCAN": 0.52, "PBEsol": 0.43, "RPBE": 0.44, "optB86b-vdW": 0.45}}, "agreement": "r²SCAN, PBEsol, RPBE and optB86b-vdW put its value against pure Ti from 1.92 to 2.13 eV, a spread of 10% of r²SCAN's value.", "in r²SCAN": {"guest's nearest atoms' distances, Å": {"Si": [2.53, 2.57, 2.57, 2.58, 2.58, 2.75, 2.76], "Ti": [3.17, 3.18, 3.21, 3.22, 3.28, 3.29]}, "guest's Bader charge, e": 0.86, "guest's Bader volume, Å³": 3.2, "guest's moment, μB": 0.0, "relaxation volume, Å³": 1.7, "those distances in the perfect crystal, Å": {"Si": [2.56, 2.57, 2.57, 2.57, 2.57, 2.72, 2.76], "Ti": [3.19, 3.19, 3.23, 3.23, 3.23, 3.23]}, "guest's distance from the site, Å": 0.06, "largest move of a host atom, Å": 0.03, "strain energy of the fixed cell, eV": 0.0, "atoms around the guest (x y z from it, Å)": "Si -0.85 0.01 -2.38; Si -1.40 -1.80 1.18; Si -1.40 1.81 1.18; Si 1.84 -1.80 0.12; Si 1.83 1.82 0.12; Si 2.41 0.01 -1.32; Si -0.83 0.01 2.63; Ti -2.29 -1.81 -1.24; Ti -2.29 1.82 -1.24; Ti 1.00 -1.82 -2.45; Ti 1.00 1.83 -2.45; Ti 0.98 -1.82 2.55; Ti 0.98 1.83 2.55; Ti -3.25 0.01 1.27"}}, "on the Si site": {"solution energy, eV": {"against pure Si": {"r²SCAN": 2.19, "PBEsol": 2.31, "RPBE": 1.98, "optB86b-vdW": 2.13}, "Ti-rich": {"r²SCAN": 0.58, "PBEsol": 0.6, "RPBE": 0.5, "optB86b-vdW": 0.58}, "Si-rich": {"r²SCAN": 2.19, "PBEsol": 2.31, "RPBE": 1.98, "optB86b-vdW": 2.13}}, "agreement": "r²SCAN, PBEsol, RPBE and optB86b-vdW put its value against pure Si from 1.98 to 2.31 eV, a spread of 15% of r²SCAN's value.", "in r²SCAN": {"guest's nearest atoms' distances, Å": {"Si": [2.33, 2.33], "Ti": [2.62, 2.62, 2.63, 2.64, 2.64, 2.78, 2.8]}, "guest's Bader charge, e": 0.78, "guest's Bader volume, Å³": 2.9, "guest's moment, μB": 0.0, "relaxation volume, Å³": 2.0, "those distances in the perfect crystal, Å": {"Si": [2.39, 2.39], "Ti": [2.56, 2.57, 2.57, 2.57, 2.57, 2.72, 2.76]}, "guest's distance from the site, Å": 0.03, "largest move of a host atom, Å": 0.09, "strain energy of the fixed cell, eV": 0.0, "atoms around the guest (x y z from it, Å)": "Si -0.54 1.77 1.42; Si -0.54 -1.77 1.42; Ti -1.45 -1.87 -1.12; Ti -1.45 1.87 -1.12; Ti 0.89 0.00 -2.47; Ti 1.85 -1.87 0.12; Ti 1.85 1.87 0.12; Ti 0.86 0.00 2.65; Ti -2.42 0.00 1.41; Si 3.18 0.00 -1.00; Si -3.18 0.00 -1.00"}}, "added, as an interstitial": {"solution energy, eV": {"r²SCAN": 2.78, "PBEsol": 2.69, "RPBE": 2.68, "optB86b-vdW": 2.65}, "agreement": "r²SCAN, PBEsol, RPBE and optB86b-vdW put it from 2.65 to 2.78 eV, a spread of 5% of r²SCAN's value.", "in r²SCAN": {"form": "The guest lies off the sites, 2.03 Å from the nearest.", "guest's nearest atoms' distances, Å": {"Ti": [2.24, 2.24, 2.25, 2.25], "Si": [2.32, 2.34, 2.42, 2.42]}, "guest's Bader charge, e": 0.76, "guest's Bader volume, Å³": 2.4, "guest's moment, μB": 0.0, "relaxation volume, Å³": 9.7, "atoms around the guest (x y z from it, Å)": "Ti 0.33 -2.00 -0.96; Ti 0.33 2.00 -0.96; Ti 1.40 0.00 1.76; Ti -2.20 0.00 0.46; Si -1.18 0.00 -2.00; Si 2.13 0.00 -0.96; Si -0.56 -1.81 1.50; Si -0.56 1.81 1.50; Si -1.15 0.00 2.98; Si 2.69 -1.84 0.48; Si 2.69 1.84 0.48", "strain energy of the fixed cell, eV": 0.03}}}, "compared": {"Ti-rich": {"lowest of these sites": {"r²SCAN": "Si site", "PBEsol": "Si site", "RPBE": "Si site", "optB86b-vdW": "Si site"}, "each route's highest saddle over the guest on its lowest site, eV": {"as an interstitial": {"r²SCAN": 3.85, "PBEsol": 3.73, "RPBE": 3.74, "optB86b-vdW": 3.68}, "by Si vacancies": {"r²SCAN": 3.71, "PBEsol": 3.72, "RPBE": 3.43, "optB86b-vdW": 3.59}}, "lowest of these routes": {"r²SCAN": "by Si vacancies", "PBEsol": "by Si vacancies", "RPBE": "by Si vacancies", "optB86b-vdW": "by Si vacancies"}}, "Si-rich": {"lowest of these sites": {"r²SCAN": "Ti site", "PBEsol": "Ti site", "RPBE": "Ti site", "optB86b-vdW": "Ti site"}, "each route's highest saddle over the guest on its lowest site, eV": {"as an interstitial": {"r²SCAN": 3.9, "PBEsol": 3.9, "RPBE": 3.8, "optB86b-vdW": 3.81}, "by Si vacancies": {"r²SCAN": 6.99, "PBEsol": 7.31, "RPBE": 6.44, "optB86b-vdW": 6.81}}, "lowest of these routes": {"r²SCAN": "as an interstitial", "PBEsol": "as an interstitial", "RPBE": "as an interstitial", "optB86b-vdW": "as an interstitial"}}}, "run_times": ["r²SCAN relaxation of the perfect supercell, in our DFT code (96 atoms): 67 s on 16 vCPUs (AMD EPYC).", "r²SCAN single points at the full cutoff, on the fine mesh with a search for lower electronic states, and on the coarse mesh, in our DFT code, 6 runs (96 to 97 atoms): 21 to 34 s each on one H100.", "single points in PBEsol, RPBE, optB86b-vdW, in our DFT code, 4 runs (96 to 97 atoms): 9 to 27 s each on one H100.", "relaxations of a reference crystal or molecule in each functional, in our DFT code, 8 runs (2 to 8 atoms): 5 to 53 s each on 8 vCPUs (AMD EPYC).", "a search for single sites' forms with the learned potential PET-MAD-S 1.6, which only proposes structures, 2 runs (96 atoms): 65 to 74 s each on 4 vCPUs (Intel Xeon).", "r²SCAN relaxations of one site, in our DFT code, 2 runs (96 atoms): 47 to 69 s each on 8 vCPUs (AMD EPYC 9755).", "a search for forms and paths with the learned potential PET-MAD-S 1.6, which only proposes structures (97 atoms): 529 s on 8 vCPUs (Intel Xeon).", "a stretch of the search for the lowest path, which is many r²SCAN relaxations and elastic bands, in our DFT code (97 atoms): 82 s on one H100."]}